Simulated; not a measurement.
{"series": "AlN with 12 X on cation sites and 12 Si on cation sites, in a cell of 48 formula units, stress-free", "what_changes": "the element X", "about": "These values are gathered from the members' own records, and the series may have further members that aren't given here. A pair of members is compared in the methods that have both. The methods disagree on it if two put it in opposite orders, each by more than any stated margin, and it's otherwise too close to tell if one is within that margin. Signs are counted likewise. A percentage is null where the mean size is within the margin. Agreement between methods doesn't show that they're right.", "quantities": [{"quantity": "the rock salt phase's energy over the wurtzite phase's, in meV per formula unit", "methods_and_checks": ["DFT, from structures that the learned potential PET-MAD proposed. Each semilocal functional has its own relaxations, and any other method is a single point on those of r²SCAN+rVV10. Rock salt's cations are always quasi-random. The nearest checks against measurements follow, for r²SCAN+rVV10. The dopant's share past which rock salt is lower than wurtzite, against where it first appears in films: 33% off on 4 values (mark 25%). This missed our marks. It's 49% against 35 to 40% in AlScN, 37% against 58% in ZnMgO, and 19% against 30% in AlCrN."], "members": [{"member": "Mg", "r²SCAN+rVV10": 336.2, "r²SCAN": 378.4, "PBEsol": 238.4, "LDA": 218.7, "HSE06": 332.2}, {"member": "Ca", "note": "No value, as the rock salt phase distorted past our own limit of 0.40 Å rms."}, {"member": "Zn", "r²SCAN+rVV10": 568.3, "r²SCAN": 612.1, "PBEsol": 468.9, "LDA": 466.7, "HSE06": 563.5}, {"member": "Be", "r²SCAN+rVV10": 552.7, "r²SCAN": 585.6, "PBEsol": 436.1, "LDA": 428.6, "HSE06": 533.6}, {"member": "Sr", "note": "No value, as the wurtzite phase had 1 of its 24 columns turn over."}], "agreement": {"margin": 2.0, "all methods": {"on_each_member's_sign": {"agree": 3, "disagree": 0}, "on_each_pair's_order": {"agree": 3, "disagree": 0}}, "r²SCAN against r²SCAN+rVV10": {"on_each_member's_sign": {"agree": 3, "disagree": 0}, "on_each_pair's_order": {"agree": 3, "disagree": 0}, "mean_difference": 39.6, "mean_absolute_difference_as_percent_of_the_mean_size": 8.2, "mean_absolute_difference_in_changes_between_members_as_percent_of_their_mean_size": 4.7}, "PBEsol against r²SCAN+rVV10": {"on_each_member's_sign": {"agree": 3, "disagree": 0}, "on_each_pair's_order": {"agree": 3, "disagree": 0}, "mean_difference": -105.0, "mean_absolute_difference_as_percent_of_the_mean_size": 21.5, "mean_absolute_difference_in_changes_between_members_as_percent_of_their_mean_size": 8.1}, "LDA against r²SCAN+rVV10": {"on_each_member's_sign": {"agree": 3, "disagree": 0}, "on_each_pair's_order": {"agree": 3, "disagree": 0}, "mean_difference": -114.0, "mean_absolute_difference_as_percent_of_the_mean_size": 23.6, "mean_absolute_difference_in_changes_between_members_as_percent_of_their_mean_size": 9.7}, "HSE06 against r²SCAN+rVV10": {"on_each_member's_sign": {"agree": 3, "disagree": 0}, "on_each_pair's_order": {"agree": 3, "disagree": 0}, "mean_difference": -9.3, "mean_absolute_difference_as_percent_of_the_mean_size": 1.9, "mean_absolute_difference_in_changes_between_members_as_percent_of_their_mean_size": 6.5}}}, {"quantity": "the wurtzite phase's gap, in eV", "methods_and_checks": ["DFT, from structures that the learned potential PET-MAD proposed. Each semilocal functional has its own relaxations, and any other method is a single point on those of r²SCAN+rVV10. The gap counts a defect's level. The nearest checks against measurements follow. The HSE06 gap, against AlScN, AlBN, AlYN and ZnMgO films: 12% off on 13 values (mark 10%); the changes are 39% off; 7 of 8 go the right way. This missed our marks."], "members": [{"member": "Mg", "r²SCAN+rVV10": 3.37, "r²SCAN": 3.37, "PBEsol": 2.74, "LDA": 2.98, "HSE06": 4.17}, {"member": "Ca", "r²SCAN+rVV10": 2.59, "r²SCAN": 2.61, "PBEsol": 2.09, "LDA": 2.24, "HSE06": 3.36}, {"member": "Zn", "r²SCAN+rVV10": 2.74, "r²SCAN": 2.75, "PBEsol": 2.2, "LDA": 2.44, "HSE06": 3.64}, {"member": "Be", "r²SCAN+rVV10": 4.38, "r²SCAN": 4.4, "PBEsol": 3.67, "LDA": 3.71, "HSE06": 5.13}, {"member": "Sr", "note": "No value, as the wurtzite phase had 1 of its 24 columns turn over."}], "agreement": {"margin": 0.03, "all methods": {"on_each_member's_sign": {"agree": 4, "disagree": 0}, "on_each_pair's_order": {"agree": 6, "disagree": 0}}, "r²SCAN against r²SCAN+rVV10": {"on_each_member's_sign": {"agree": 4, "disagree": 0}, "on_each_pair's_order": {"agree": 6, "disagree": 0}, "mean_difference": 0.0125, "mean_absolute_difference_as_percent_of_the_mean_size": 0.4, "mean_absolute_difference_in_changes_between_members_as_percent_of_their_mean_size": 1.2}, "PBEsol against r²SCAN+rVV10": {"on_each_member's_sign": {"agree": 4, "disagree": 0}, "on_each_pair's_order": {"agree": 6, "disagree": 0}, "mean_difference": -0.595, "mean_absolute_difference_as_percent_of_the_mean_size": 18.2, "mean_absolute_difference_in_changes_between_members_as_percent_of_their_mean_size": 12.0}, "LDA against r²SCAN+rVV10": {"on_each_member's_sign": {"agree": 4, "disagree": 0}, "on_each_pair's_order": {"agree": 6, "disagree": 0}, "mean_difference": -0.427, "mean_absolute_difference_as_percent_of_the_mean_size": 13.1, "mean_absolute_difference_in_changes_between_members_as_percent_of_their_mean_size": 19.2}, "HSE06 against r²SCAN+rVV10": {"on_each_member's_sign": {"agree": 4, "disagree": 0}, "on_each_pair's_order": {"agree": 6, "disagree": 0}, "mean_difference": 0.805, "mean_absolute_difference_as_percent_of_the_mean_size": 24.6, "mean_absolute_difference_in_changes_between_members_as_percent_of_their_mean_size": 8.0}}}, {"quantity": "the barrier to uniform reversal by the layered hexagonal structure, in meV per formula unit", "methods_and_checks": ["DFT, from structures that the learned potential PET-MAD proposed. Each semilocal functional has its own relaxations, and any other method is a single point on those of r²SCAN+rVV10. A barrier is its top over the starting state, so it leaves out the larger climb from any lower structure on the way. Barriers have no measured values. The nearest checks against measurements follow, for r²SCAN+rVV10. The steepest slope of a uniform reversal's energy against its polarisation, in stress-free cells, against alloy films' coercive fields: 4.0 times as large on 9 values (mark 50%). This missed our marks. In clamped AlScN it's 6 times. Films switch by nuclei and moving walls. That slope's relative changes, against those of coercive fields: the changes are 39% off; 12 of 14 go the right way. This met our marks."], "members": [{"member": "Mg", "r²SCAN+rVV10": 268.5, "r²SCAN": 278.8, "PBEsol": 229.0, "LDA": 224.3, "HSE06": 267.8}, {"member": "Ca", "r²SCAN+rVV10": 320.8, "r²SCAN": 327.0, "PBEsol": 272.2, "LDA": 270.5, "HSE06": 318.5}, {"member": "Zn", "r²SCAN+rVV10": 392.5, "r²SCAN": 402.2, "PBEsol": 349.6, "LDA": 354.7, "HSE06": 388.2}, {"member": "Be", "r²SCAN+rVV10": 365.9, "r²SCAN": 372.5, "PBEsol": 322.5, "LDA": 325.7, "HSE06": 360.5}, {"member": "Sr", "note": "No value, as the wurtzite phase had 1 of its 24 columns turn over."}], "agreement": {"margin": 2.0, "all methods": {"on_each_member's_sign": {"agree": 4, "disagree": 0}, "on_each_pair's_order": {"agree": 6, "disagree": 0}}, "r²SCAN against r²SCAN+rVV10": {"on_each_member's_sign": {"agree": 4, "disagree": 0}, "on_each_pair's_order": {"agree": 6, "disagree": 0}, "mean_difference": 8.2, "mean_absolute_difference_as_percent_of_the_mean_size": 2.4, "mean_absolute_difference_in_changes_between_members_as_percent_of_their_mean_size": 3.7}, "PBEsol against r²SCAN+rVV10": {"on_each_member's_sign": {"agree": 4, "disagree": 0}, "on_each_pair's_order": {"agree": 6, "disagree": 0}, "mean_difference": -43.6, "mean_absolute_difference_as_percent_of_the_mean_size": 12.9, "mean_absolute_difference_in_changes_between_members_as_percent_of_their_mean_size": 6.7}, "LDA against r²SCAN+rVV10": {"on_each_member's_sign": {"agree": 4, "disagree": 0}, "on_each_pair's_order": {"agree": 6, "disagree": 0}, "mean_difference": -43.1, "mean_absolute_difference_as_percent_of_the_mean_size": 12.8, "mean_absolute_difference_in_changes_between_members_as_percent_of_their_mean_size": 9.9}, "HSE06 against r²SCAN+rVV10": {"on_each_member's_sign": {"agree": 4, "disagree": 0}, "on_each_pair's_order": {"agree": 6, "disagree": 0}, "mean_difference": -3.17, "mean_absolute_difference_as_percent_of_the_mean_size": 0.9, "mean_absolute_difference_in_changes_between_members_as_percent_of_their_mean_size": 3.9}}}, {"quantity": "the barrier on the lowest free path found, in meV per formula unit", "methods_and_checks": ["DFT, from structures that the learned potential PET-MAD proposed. Each semilocal functional has its own relaxations, and any other method is a single point on those of r²SCAN+rVV10. A barrier is its top over the starting state, so it leaves out the larger climb from any lower structure on the way. On a free path the rows of atoms needn't reverse in step, so its barrier depends on the cell's size. The main method is r²SCAN+rVV10. The other methods have only the saddle that is highest in the main one. Barriers have no measured values. The nearest checks against measurements follow, for r²SCAN+rVV10. The steepest slope of a uniform reversal's energy against its polarisation, in stress-free cells, against alloy films' coercive fields: 4.0 times as large on 9 values (mark 50%). This missed our marks. In clamped AlScN it's 6 times. Films switch by nuclei and moving walls. That slope's relative changes, against those of coercive fields: the changes are 39% off; 12 of 14 go the right way. This met our marks."], "members": [{"member": "Mg", "r²SCAN+rVV10": 94.9, "r²SCAN": 91.7, "PBEsol": 91.8, "LDA": 94.8, "HSE06": 92.0}, {"member": "Ca", "note": "Its own record lists a doubt. In PET-MAD the free path passes through a structure 30 meV per formula unit below both polar states. The barrier that is given counts from the start, and the climb out of that structure is larger.", "r²SCAN+rVV10": 27.0, "r²SCAN": 25.2, "PBEsol": 26.6, "LDA": 28.0, "HSE06": 23.9}, {"member": "Zn", "r²SCAN+rVV10": 101.0, "r²SCAN": 96.8, "PBEsol": 98.1, "LDA": 102.4, "HSE06": 96.7}, {"member": "Be", "r²SCAN+rVV10": 87.3, "r²SCAN": 83.5, "PBEsol": 86.6, "LDA": 90.4, "HSE06": 85.0}, {"member": "Sr", "note": "No value, as the wurtzite phase had 1 of its 24 columns turn over."}], "agreement": {"margin": 2.0, "all methods": {"on_each_member's_sign": {"agree": 4, "disagree": 0}, "on_each_pair's_order": {"agree": 6, "disagree": 0}}, "r²SCAN against r²SCAN+rVV10": {"on_each_member's_sign": {"agree": 4, "disagree": 0}, "on_each_pair's_order": {"agree": 6, "disagree": 0}, "mean_difference": -3.25, "mean_absolute_difference_as_percent_of_the_mean_size": 4.2, "mean_absolute_difference_in_changes_between_members_as_percent_of_their_mean_size": 3.4}, "PBEsol against r²SCAN+rVV10": {"on_each_member's_sign": {"agree": 4, "disagree": 0}, "on_each_pair's_order": {"agree": 6, "disagree": 0}, "mean_difference": -1.78, "mean_absolute_difference_as_percent_of_the_mean_size": 2.3, "mean_absolute_difference_in_changes_between_members_as_percent_of_their_mean_size": 4.5}, "LDA against r²SCAN+rVV10": {"on_each_member's_sign": {"agree": 4, "disagree": 0}, "on_each_pair's_order": {"agree": 6, "disagree": 0}, "mean_difference": 1.35, "mean_absolute_difference_as_percent_of_the_mean_size": 1.8, "mean_absolute_difference_in_changes_between_members_as_percent_of_their_mean_size": 4.4}, "HSE06 against r²SCAN+rVV10": {"on_each_member's_sign": {"agree": 4, "disagree": 0}, "on_each_pair's_order": {"agree": 6, "disagree": 0}, "mean_difference": -3.15, "mean_absolute_difference_as_percent_of_the_mean_size": 4.1, "mean_absolute_difference_in_changes_between_members_as_percent_of_their_mean_size": 2.7}}}, {"quantity": "the polarisation that reverses by the layered hexagonal structure, in μC/cm²", "methods_and_checks": ["DFT, from structures that the learned potential PET-MAD proposed. Each semilocal functional has its own relaxations, and any other method is a single point on those of r²SCAN+rVV10. The nearest checks against measurements follow, for r²SCAN+rVV10. The polarisation, against the remanent one of AlScN, AlBN, AlYN, AlGdN, GaScN and ZnMgO films: 7% off on 15 values (mark 10%); the changes are 37% off; 6 of 6 go the right way. This met our marks."], "members": [{"member": "Mg", "r²SCAN+rVV10": 133.4, "r²SCAN": 133.1, "PBEsol": 132.3, "LDA": 134.5}, {"member": "Ca", "r²SCAN+rVV10": 120.2, "r²SCAN": 119.9, "PBEsol": 119.6, "LDA": 121.4}, {"member": "Zn", "r²SCAN+rVV10": 139.6, "r²SCAN": 139.1, "PBEsol": 139.1, "LDA": 141.6}, {"member": "Be", "r²SCAN+rVV10": 147.1, "r²SCAN": 146.8, "PBEsol": 146.2, "LDA": 148.6}, {"member": "Sr", "note": "No value, as the wurtzite phase had 1 of its 24 columns turn over."}], "agreement": {"margin": 0.3, "all methods": {"on_each_member's_sign": {"agree": 4, "disagree": 0}, "on_each_pair's_order": {"agree": 6, "disagree": 0}}, "r²SCAN against r²SCAN+rVV10": {"on_each_member's_sign": {"agree": 4, "disagree": 0}, "on_each_pair's_order": {"agree": 6, "disagree": 0}, "mean_difference": -0.35, "mean_absolute_difference_as_percent_of_the_mean_size": 0.3, "mean_absolute_difference_in_changes_between_members_as_percent_of_their_mean_size": 0.7}, "PBEsol against r²SCAN+rVV10": {"on_each_member's_sign": {"agree": 4, "disagree": 0}, "on_each_pair's_order": {"agree": 6, "disagree": 0}, "mean_difference": -0.775, "mean_absolute_difference_as_percent_of_the_mean_size": 0.6, "mean_absolute_difference_in_changes_between_members_as_percent_of_their_mean_size": 2.4}, "LDA against r²SCAN+rVV10": {"on_each_member's_sign": {"agree": 4, "disagree": 0}, "on_each_pair's_order": {"agree": 6, "disagree": 0}, "mean_difference": 1.45, "mean_absolute_difference_as_percent_of_the_mean_size": 1.1, "mean_absolute_difference_in_changes_between_members_as_percent_of_their_mean_size": 3.5}}}]}